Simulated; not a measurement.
{"formula": "Ni2RhGa", "space_group": "I-4m2", "property": "electric field gradients and quadrupole couplings", "method": {"name": "r²SCAN", "program": "our DFT code", "known_error": "In our tests on 74 crystals, none a known magnet or with a U, 83 quadrupole couplings lay typically 10% from the measured ones, but small ones can be far off, and in four salts with nearly degenerate d orbitals Fe's Mössbauer splittings were mostly 1.6 to 3 times too large."}, "notes": ["The gradients are for atoms at rest. Vzz is the tensor's principal value of largest size. A coupling is the size of eQVzz/h, for the isotope's tabulated quadrupole moment Q (Stone, IAEA, INDC(NDS)-0833, 2021). A site's number counts its element's sites in the structure's order.", "The gradients are those of the magnetic state, whose order, uneven filling of the orbitals or slight distortion can give a site a gradient or an asymmetry that the structure's symmetry forbids. Where it makes a site's atoms differ, the largest is given. An NQR line leaves out the hyperfine field of that order, which would split it.", "The remaining notes are on the crystal's structure and ground state.", "r²SCAN can give a metal moments that are too large, or that the real one lacks, and can choose the wrong order."], "caution": "Some of these results are doubtful; see the notes after them.", "values": {"sites": {"Ni1": {"Vzz_1e21_V_per_m2": 2.12, "asymmetry": 0.0, "isotope": "61Ni", "quadrupole_coupling_size_MHz": 8.31, "highest_NQR_line_MHz": 4.15}, "Ni2": {"Vzz_1e21_V_per_m2": 2.35, "asymmetry": 0.0, "isotope": "61Ni", "quadrupole_coupling_size_MHz": 9.21, "highest_NQR_line_MHz": 4.6}, "Rh": {"Vzz_1e21_V_per_m2": 2.91, "asymmetry": 0.0}, "Ga": {"Vzz_1e21_V_per_m2": -1.76, "asymmetry": 0.0, "Vzz_axis": "along c", "isotope": "69Ga", "quadrupole_coupling_size_MHz": 7.28, "highest_NQR_line_MHz": 3.64}}}, "structure": {"cell": {"a": 3.78, "c": 6.804}, "sites": [["Ni", "2a", 0, 0, 0], ["Ni", "2c", 0, 0.5, 0.25], ["Rh", "2b", 0, 0, 0.5], ["Ga", "2d", 0, 0.5, 0.75]], "relaxed_in": "r²SCAN", "starting_structure": "a calculated one from the Open Quantum Materials Database"}, "ground_state": {"method": "r²SCAN", "program": "our DFT code", "energy_above_hull_meV_per_atom": 59, "magnetic_order": "ferromagnetic"}, "notes_on_the_results": {"notes": ["By Löwdin's projections, Ga's p orbital along the axis of Vzz holds 0.89 electrons, and the two across it 0.85 each on average. These counts move charge from anions to cations, so they compare only between sites with like neighbours, and to about 0.03 electron. In our tests an imbalance of under 0.2 electron followed the gradient poorly.", "The gradient at Ni1 and Ni2 is less sure than the known error says. In our repeats of gradients over 0.3 × 10²¹ V/m² that passed our other checks, our DFT code's and VASP's sizes differed by over a quarter at 17 of 48 sites of Ni and 12 of 44 of Ir, against 4% of all others.", "At Ni1, Ni2 and Rh, a coarser mesh of k-points may change the gradient by up to a quarter, or by 0.04 × 10²¹ V/m² where it is small.", "The remaining notes are on the crystal's structure and ground state.", "The crystal's relaxation began in space group F-43m with 4 atoms in the primitive cell, and didn't keep that symmetry."]}, "run_times": {"this_property": ["Our DFT code, r²SCAN single point with electric field gradients, 2 runs (16 atoms, spin-polarised): 96 s (512 k-points) and 2.4 min (972 k-points) on 16 vCPUs (Intel Xeon).", "Our DFT code, r²SCAN single point (16 atoms, 1,024 k-points, spin-polarised): 5.0 min on 16 vCPUs (Intel Xeon).", "Together these used 2.4 vCPU-hours."]}}